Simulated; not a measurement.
{"formula": "Mn3FePt12", "space_group": "P4/mmm", "property": "magnetic ground state among collinear orders", "method": {"name": "r²SCAN", "program": "dft", "known_error": "On metals of V to Ni other than oxides and halides in our tests, it told rightly whether a magnet has a net moment or is an antiferromagnet in 82 of 96, made strong magnets' net moments 14% too large on average, and gave moments to 13 of 22 that have no magnetic order. Its competing phases and elements may have used any of our builds. Put on one zero, their energies agreed within 0.13 meV per atom in nine of ten, but about one magnetic run in fifty ended in another state."}, "notes": ["The moments are spins alone, and a site's is that within a sphere whose radius is about 0.4 of its atom's shortest bond.", "A label such as Mn1 counts that element's sites, in the structure's order.", "The values with spin–orbit coupling rest on a further run, with no atom moved and the spins started along c. All the others leave it out.", "The polarisation is averaged over about 0.1 eV.", "Moments that are too large can reverse the polarisation's sign, as they do in iron.", "r²SCAN puts the magnetic metals Cr, Fe and Co too low in energy beside many of their compounds, so one that has been made can seem unstable, most of all where that element is among its competing phases.", "In our tests r²SCAN made most magnetic metals' net moments too large, a few by over half. A weak moment can be several times too large, and even a large one may not be real."], "caution": "Some of these results are doubtful; see the notes after them.", "structure": {"cell": {"a": 3.904, "c": 15.626}, "sites": [["Mn", "1a", 0, 0, 0], ["Mn", "2g", 0, 0, 0.2498], ["Fe", "1b", 0, 0, 0.5], ["Pt", "1c", 0.5, 0.5, 0], ["Pt", "1d", 0.5, 0.5, 0.5], ["Pt", "2h", 0.5, 0.5, 0.2512], ["Pt", "4i", 0, 0.5, 0.1253], ["Pt", "4i", 0, 0.5, 0.3773]], "relaxed_in": "r²SCAN", "starting_structure": "a calculated one from the Alexandria database"}, "values": {"magnetic_order": "ferromagnetic", "kind_of_order_is_decided_in_this_method": true, "net_moment_μB_per_formula_unit": 18.69, "magnetisation_T": 0.91, "site_moments_μB": {"Mn1": 4.05, "Mn2": 4.08, "Fe": 3.57, "Pt1": 0.23, "Pt2": 0.34, "Pt3": 0.25, "Pt4": 0.22, "Pt5": 0.32}, "spin_polarisation_at_fermi_level_percent": 24, "with_spin_orbit": {"sizes_of_spin_moments_μB": {"Mn": 4.05, "Fe": 3.56, "Pt": {"from": 0.17, "to": 0.29}}, "net_spin_moment_μB_per_formula_unit": 18.06}, "without_it_on_the_same_k_points": {"sizes_of_spin_moments_μB": {"Mn": 4.07, "Fe": 3.58, "Pt": {"from": 0.18, "to": 0.3}}, "net_spin_moment_μB_per_formula_unit": 18.21}, "list_of_orders": [{"order": "parallel spins", "energy_meV_per_magnetic_atom": 0}, {"order": "spins opposed in all of the Mn1–Mn1 pairs at 3.90 Å, none of the Mn1–Mn2 pairs at 3.91 Å and none of the Fe–Mn2 pairs at 3.91 Å", "energy_meV_per_magnetic_atom": 34}, {"order": "Fe opposed to Mn (spins opposed in none of the Mn1–Mn1 pairs at 3.90 Å, none of the Mn1–Mn2 pairs at 3.91 Å and all of the Fe–Mn2 pairs at 3.91 Å)", "energy_meV_per_magnetic_atom": 38}]}, "ground_state": {"method": "r²SCAN", "program": "dft", "energy_above_hull_meV_per_atom": 2}, "notes_on_the_results": {"notes": ["By their coarse meshes of k-points, the list's energies can be several meV off.", "This is the lowest state found from 15 collinear starts. The list's distances and energies, per Mn or Fe atom, are from rougher runs with fewer k-points, on the structure relaxed from parallel spins. With the two compared states relaxed and with the full k-points, the best other state lies 28 meV per Mn or Fe atom higher. The list leaves out further states, from +41 up."]}}